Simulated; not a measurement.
{"title": "AsH₂* → AsH* + H*, at two bonded surface atoms (Ga–AsH₂ and P–H) on GaP(110)", "sort": "decomposition of an adsorbed fragment", "process": "epitaxy on GaP from the vapour, or its doping, pretreatment or contamination", "equation": "AsH₂* → AsH* + H*", "surface": "GaP(110): unreconstructed, and the face of cleavage rather than the usual one of growth. It is clean but for the reacting site. The site is two bonded surface atoms (Ga and P), of which the first bears AsH₂ and the second H. In the equation, * marks a group on the surface.", "series": [{"series": "decomposition of an adsorbed fragment, as the crystal changes (reaction: AsH₂* → AsH* + H*; face: (110); cover of the other sites: none; site: two bonded surface atoms; other atom's group: H)", "what_changes": "the crystal", "here": "GaP, at two bonded surface atoms (Ga–AsH₂ and P–H)"}, {"series": "decomposition of an adsorbed fragment, as the reaction changes (crystal: GaP; face: (110); cover of the other sites: none; site: two bonded surface atoms; other atom's group: H)", "what_changes": "the reaction", "here": "AsH₂* → AsH* + H*, at two bonded surface atoms (Ga–AsH₂ and P–H)"}], "method": {"slab": "The slab has 5 atomic layers, and was built at the bulk's r²SCAN+rVV10 lattice constants. Its lowest layer is held, as is the underside's ending of H. The top's reconstruction and cover were chosen, and weren't tested against others. For this record DFT relaxed all but the 24 held atoms of the slab's 76 (Ga₃₀AsP₃₀H₁₅), in a periodic cell of 11.53 by 10.87 Å at 90° (1.25 nm²) that is 25 Å high. Any DFT that went into making the slab beforehand, as for its lattice constants, was done in our DFT code, another plane-wave PAW code.", "dft": "Plane-wave PAW DFT in VASP 6.6.1, with a cutoff of 500 eV, a 2×2 mesh of k-points shifted from Γ by 0.5 and 0.5 of a step, Gaussian smearing of 0.02 eV and a dipole correction. The PAW datasets are VASP's As_d, Ga_d, H_GW and P_h, whose projectors are applied in real space on slabs. Structures were converged on r²SCAN+rVV10's own forces, to 0.03 eV/Å unless a doubt says otherwise, by our optimiser, in which a learned potential only chooses the next point, or for some of this step's minima by a preconditioned L-BFGS on DFT's forces alone. Each energy is then a single point from a fresh start, with its total moment held at a whole number. Where a closed shell on a slab had orbitals that polarise easily, or a narrow gap, a start with opposed moments was tried too, and a triplet if that won, if the gap was narrow or, in r²SCAN+rVV10, if one atom had filled and empty levels close together. A molecule with a small gap was tried at other total moments. Other methods began from r²SCAN+rVV10's moments, and on a slab kept an open shell's total. The lowest state is given, and that search can miss a lower one. The values in HSE06-D3(BJ), rev-vdW-DF2 and RPBE are such single points on r²SCAN+rVV10's structures, and not those methods' own minima or saddles. RPBE has no dispersion term, so can put a state that dispersion binds, as it does a large adsorbed molecule, far too high. Short launches in RPBE start each run, seed its spins, and print the charges of r²SCAN+rVV10's orbitals, which they then hold still. Their energies and forces, of which VASP can warn, aren't used.", "search": "Paths were searched with the potential PET-MAD (PET-MAD-S 1.6, learned from r²SCAN without spin), with D3(BJ) added. From 14 choices of reacting atoms it relaxed 100 poses with the bonds half made, tried to climb from 18 of them to saddles, and drove the bonds from 10 other starts, and found 12 paths, repeats included. The choices were of these sorts: the group's H moves to a surface P atom that is three or more bonds from its site, and its As atom bonds to a surface P atom that is bonded to its site; the group's H moves to a surface P atom that is three or more bonds from its site, and its As atom bonds to a surface P atom that is three or more bonds from its site; the group's H moves to a surface P atom that is bonded to its site, and its As atom bonds to a surface P atom that is bonded to its site; the group's H moves to a surface P atom that is bonded to its site, and its As atom bonds to a surface P atom that is three or more bonds from its site; the group's H moves to a surface Ga atom that is three or more bonds from its site, and its As atom bonds to a surface P atom that is bonded to its site; the group's H moves to a surface Ga atom that is three or more bonds from its site, and its As atom bonds to a surface P atom that is three or more bonds from its site. 3 of the lowest paths were then tried in DFT. The record gives one that runs downhill from the gas if there is one, and otherwise the lowest, preferring those without side reactions. Each saddle has a negative curvature in DFT, and was followed down on both sides. A lower path, or another reaction altogether, may exist. For the product, DFT also began from a like step's form, with this step's elements put in and relaxed on a learned potential.", "zero_point_terms": "They are harmonic, from the vibrations of 11 atoms at and around the reacting bonds, with all the others held. Each is for r²SCAN+rVV10's own states, and needn't suit a method whose value is between others. DFT's are from central differences of 0.03 Å, which soften the turning of an X–H, so that a free H₂'s or HF's reads up to about 200i cm⁻¹. "}, "known_errors": ["This sort of step missed our check against measurements. Against a barrier that we estimated from the measured lifetime of SiH₃ on Si(001) and an assumed prefactor, with zero-point terms added and the lowest of our mechanisms, r²SCAN+rVV10 was 0.34 eV too low (36% of its size). On the same structures the error was 0.34 eV (37%) in HSE06-D3(BJ), 0.53 eV (56%) in rev-vdW-DF2, 0.40 eV (43%) in RPBE. These checks, and any counts of repeated searches, are from calculations in our DFT code, another code. On our DFT code's structures for 81 cases, VASP's barriers and energies differed from that code's by a mean 0.016 eV in r²SCAN+rVV10 (1.4% of their mean size), by 0.009 eV or less in HSE06-D3(BJ) and RPBE (under 1%), and by 0.031 eV in rev-vdW-DF2 (3%). In the 38 quickest of 64 cases that were repeated whole, r²SCAN+rVV10's values differed by a median 0.013 eV (1%). But three of those searches ended with another path or site, and had values up to fourfold, or 1.5 eV, apart.", "In 94 random steps of this kind, a second search with two to four times the tries found a path more than 0.1 eV lower, or one with no barrier, in 6, where barriers averaged 1.0 eV. Six slower ones hadn't ended, and neither search can find a mechanism that wasn't among its routes.", "In our DFT code, a finer k-mesh moved barriers and reaction energies by under 0.01 eV on average (under 1%), and by 0.17 eV at most.", "Energies are electronic ones, extrapolated to no smearing, with no zero-point, thermal or entropy terms and no spin–orbit coupling. They hold for this slab and coverage, and the slab's size wasn't varied for this case."], "doubts": ["Some of these results are doubtful; see the notes after them."], "reacting_bonds": {"site_and_mechanism": "the group's H moves to a surface P atom that is three or more bonds from its site, and its As atom bonds to a surface P atom that is three or more bonds from its site", "bonds_to_form": ["H75–P8", "As74–P9"], "bonds_to_break": ["As74–H75"]}, "outcome": "One saddle was found on the path.", "values": [{"quantity": "barrier", "definition": "The energy of the saddle less that of the surface before the step.", "eV": {"r²SCAN+rVV10": 1.49, "HSE06-D3(BJ)": 1.54, "rev-vdW-DF2": 1.35, "RPBE": 1.47}, "agreement": "The slab's 3 methods with dispersion span 0.19 eV, or 13% of r²SCAN+rVV10's value.", "zero_point_term_to_add_eV": {"r²SCAN+rVV10": -0.03}}, {"quantity": "reverse barrier", "definition": "The energy of the saddle less that of the path's end.", "eV": {"r²SCAN+rVV10": 0.03, "HSE06-D3(BJ)": 0.02, "rev-vdW-DF2": 0.09, "RPBE": 0.06}, "agreement": "The slab's 3 methods with dispersion span 0.07 eV.", "zero_point_term_to_add_eV": {"r²SCAN+rVV10": -0.03}}, {"quantity": "reaction energy", "definition": "The energy of the path's end less that of the surface before the step. It's negative where the step releases energy. The product is the minimum in which this path ends, and may not be the lowest.", "eV": {"r²SCAN+rVV10": 1.46, "HSE06-D3(BJ)": 1.52, "rev-vdW-DF2": 1.25, "RPBE": 1.41}, "agreement": "The slab's 3 methods with dispersion agree on the sign, and span 0.27 eV, or 18% of r²SCAN+rVV10's value. RPBE, without dispersion, has the same sign as r²SCAN+rVV10.", "zero_point_term_to_add_eV": {"r²SCAN+rVV10": 0.0}}, {"quantity": "reaction energy to the lowest product found", "definition": "The same equation's energy, to the lowest product found, which DFT relaxed from a form that this or a like step had reached. This case's series take this value. Its route or site, before it relaxed: with the AsH in the trough between its own Ga and the next row, and the H on another Ga. In it As74 is bonded to H76, P9 and Ga5; H75 is bonded to Ga11.", "eV": {"r²SCAN+rVV10": -0.06, "HSE06-D3(BJ)": -0.06, "rev-vdW-DF2": -0.1, "RPBE": 0.02}, "agreement": "The slab's 3 methods with dispersion agree on the sign, and span 0.04 eV."}], "rate_constants": {"about": "log₁₀ of rates in s⁻¹ over one saddle at one site, by harmonic transition-state theory. Each takes its method's energies, and r²SCAN+rVV10's quantum vibrations of the atoms that the zero-point terms cover, with those under 50 cm⁻¹ raised to that. The spread is that of the methods with dispersion. It isn't the whole error, since tunnelling, other paths, anharmonic motion and the other atoms' entropy are left out. None is given where a barrier is too low for the theory, or from a molecule that the method binds by under 3kT. They haven't been checked against measurements, and aren't rates of growth or etching.", "tables": [{"of": "From the surface before the step over the saddle.", "rates": [{"celsius": 400, "log10_per_second": {"r²SCAN+rVV10": 1.9, "HSE06-D3(BJ)": 1.5, "rev-vdW-DF2": 3.0, "RPBE": 2.0}, "spread_in_decades": 1.5}, {"celsius": 550, "log10_per_second": {"r²SCAN+rVV10": 3.9, "HSE06-D3(BJ)": 3.6, "rev-vdW-DF2": 4.8, "RPBE": 4.0}, "spread_in_decades": 1.2}, {"celsius": 700, "log10_per_second": {"r²SCAN+rVV10": 5.3, "HSE06-D3(BJ)": 5.0, "rev-vdW-DF2": 6.0, "RPBE": 5.4}, "spread_in_decades": 1.0}]}, {"of": "Backwards from the path's end over the saddle.", "rates": [{"celsius": 400, "log10_per_second": {"r²SCAN+rVV10": null, "HSE06-D3(BJ)": null, "rev-vdW-DF2": 12.1, "RPBE": null}}, {"celsius": 550, "log10_per_second": {"r²SCAN+rVV10": null, "HSE06-D3(BJ)": null, "rev-vdW-DF2": 12.2, "RPBE": null}}, {"celsius": 700, "log10_per_second": {"r²SCAN+rVV10": null, "HSE06-D3(BJ)": null, "rev-vdW-DF2": 12.3, "RPBE": null}}]}]}, "notes": ["HSE06-D3(BJ)'s values, and any that build on them, are less sure for the saddle, where r²SCAN+rVV10's gap is under 0.3 eV, since exact exchange on so few k-points can open a false gap.", "HSE06-D3(BJ)'s exact exchange is on VASP's coarser grid (PRECFOCK = Fast). "], "states": {"about": "All of these are r²SCAN+rVV10's, unless a key names another method. An atom's number is its place in the cell, and a bonded neighbour is any atom within about 1.3 times the sum of the covalent radii, which at a saddle can be a mere contact. Energies count from the surface before the step, with any arriving gas far away. An imaginary wavenumber is from DFT's curvature along a direction that the optimiser's model gave, so its size is roughly a lower limit. Stiff vibrations are the harmonic ones above 1300 cm⁻¹, of the atoms around the reacting bonds alone. A slab's gap and edges are those of the whole thin slab at its k-points, surface states and underside included, so they aren't the material's own. Those points omit Γ, so they can overstate even the slab's gap, and serve only to compare states. The dipole is the whole cell's, and is positive where its positive end is on top. Bader's charges are from VASP's smooth valence density, in basins that critic2 found, and in tests lay up to 0.23 e from those of our DFT code (about 6% of Si's, and 10% of H's). ", "in_order": [{"state": "the surface before the step", "is": "a minimum", "energy_eV": 0.0, "lengths_Å": {"H75–P8": 3.45, "As74–P9": 3.93, "As74–H75": 1.52}, "stiff_vibrations_per_cm": [2133, 2162], "bonded_neighbours_Å": {"P8": "Ga10 2.31, Ga11 2.31, Ga20 2.38", "P9": "Ga11 2.31, Ga12 2.31, Ga21 2.38", "As74": "H75 1.52, H76 1.53, Ga5 2.44", "H75": "As74 1.52"}, "bader_charges_e": {"P8": -0.76, "P9": -0.75, "As74": 0.3, "H75": -0.26}, "gap_eV": {"r²SCAN+rVV10": 1.9, "HSE06-D3(BJ)": 2.37}, "band_edges_from_the_vacuum_eV": {"r²SCAN+rVV10": {"highest_filled": -5.77, "lowest_empty": -3.88}, "HSE06-D3(BJ)": {"highest_filled": -6.03, "lowest_empty": -3.66}}, "dipole_e_Å": -0.24}, {"state": "the path's start", "is": "a minimum", "energy_eV": 0.0, "lengths_Å": {"H75–P8": 3.51, "As74–P9": 3.92, "As74–H75": 1.52}}, {"state": "the saddle", "is": "a saddle", "energy_eV": 1.49, "lengths_Å": {"H75–P8": 1.44, "As74–P9": 3.42, "As74–H75": 2.48}, "angles_deg": {"As74–H75–P8": 132, "H75–As74–P9": 84}, "stiff_vibrations_per_cm": [2124, 2141], "bonded_neighbours_Å": {"P8": "H75 1.44, Ga10 2.34, Ga11 2.35, Ga20 2.41", "P9": "Ga11 2.27, Ga12 2.33, Ga21 2.41", "As74": "H76 1.53, Ga5 2.34", "H75": "P8 1.44"}, "bader_charges_e": {"P8": -0.24, "P9": -0.62, "As74": -0.26, "H75": -0.32}, "gap_eV": {"r²SCAN+rVV10": 0.26, "HSE06-D3(BJ)": 0.49}, "dipole_e_Å": -0.43}, {"state": "the path's end", "is": "a minimum", "energy_eV": 1.46, "lengths_Å": {"H75–P8": 1.42, "As74–P9": 2.82, "As74–H75": 2.71}, "stiff_vibrations_per_cm": [2137, 2364], "bonded_neighbours_Å": {"P8": "H75 1.42, Ga11 2.35, Ga10 2.35, Ga20 2.41", "P9": "Ga11 2.28, Ga21 2.40, Ga12 2.43, As74 2.82", "As74": "H76 1.52, Ga5 2.40, P9 2.82", "H75": "P8 1.42"}, "bader_charges_e": {"P8": -0.19, "P9": -0.55, "As74": -0.14, "H75": -0.39}, "gap_eV": {"r²SCAN+rVV10": 0.44, "HSE06-D3(BJ)": 0.66}, "dipole_e_Å": -0.26}]}, "structures": {"about": "Positions in Å of the reacting groups and the atoms that hold them, with the vacuum along +z. The slab is periodic in its plane, so two bonded atoms may be printed a cell apart. The minima and saddles are r²SCAN+rVV10's.", "the path's start": "Ga5 5.91 2.68 15.09; P8 3.85 6.59 15.16; P9 7.71 6.58 15.16; Ga10 1.92 7.69 14.53; Ga11 5.78 7.70 14.57; Ga12 9.62 7.73 14.53; Ga20 3.90 5.37 13.12; Ga21 7.67 5.37 13.11; As74 5.62 3.95 17.16; H75 4.12 3.71 17.15; H76 5.85 2.67 17.96", "the saddle": "Ga5 5.96 2.78 15.20; P8 3.82 6.79 14.87; P9 7.73 6.49 15.24; Ga10 1.73 7.78 14.52; Ga11 5.95 7.75 14.58; Ga12 9.56 7.72 14.50; Ga20 3.89 5.30 12.99; Ga21 7.65 5.36 13.12; As74 5.60 4.38 16.88; H75 3.82 5.86 15.96; H76 6.29 3.53 17.94", "the path's end": "Ga5 5.99 2.79 15.10; P8 3.75 6.80 14.84; P9 7.57 6.29 15.30; Ga10 1.64 7.80 14.52; Ga11 5.91 7.68 14.59; Ga12 9.45 7.57 14.44; Ga20 3.87 5.29 12.97; Ga21 7.64 5.34 13.10; As74 5.88 4.55 16.73; H75 3.69 5.92 15.95; H76 7.14 4.05 17.43"}, "notes_on_the_results": {"doubts": ["At the saddle none of the step's own bonds is clearly forming or breaking: each is either well beyond a bond's length or little changed by the unstable mode, in which H76 moves most. So it's either a very loose saddle or that of another motion on the way, such as a group's turning. Values that rest on it are this path's, and a better path may lie lower."]}, "run_times": ["relaxations with the learned potential PET-MAD and D3(BJ) (76 atoms): 28 s on 8 vCPUs (Intel Xeon).", "search for the step's paths with the learned potential PET-MAD and D3(BJ) (76 atoms): 1,782 s on 16 vCPUs (AMD EPYC).", "r²SCAN+rVV10 relaxation in VASP, with the learned potential PET-MAD choosing the steps, 3 runs (76 atoms): 351 to 2,025 s each on 32 vCPUs (AMD EPYC).", "r²SCAN+rVV10 single point in VASP, after a rough start in RPBE, 8 runs (76 atoms): 441 to 3,568 s each on 32 vCPUs (AMD EPYC, Intel Xeon).", "r²SCAN+rVV10 search for saddles and their ends in VASP, with the learned potential PET-MAD choosing the steps (76 atoms): 13,054 s on 32 vCPUs (Intel Xeon).", "r²SCAN+rVV10 relaxation in VASP, by a preconditioned L-BFGS, 2 runs (76 atoms): 1,003 to 1,159 s each on 32 vCPUs (AMD EPYC).", "rev-vdW-DF2 single point in VASP, after a rough start in RPBE, 4 runs (76 atoms): 209 to 1,524 s each on 32 vCPUs (AMD EPYC, Intel Xeon).", "RPBE single point in VASP, after a rough start in RPBE, 4 runs (76 atoms): 209 to 898 s each on 32 vCPUs (AMD EPYC).", "HSE06-D3(BJ) single point in VASP, after a rough start in RPBE, 4 runs (76 atoms): 1,967 to 28,845 s each on 32 vCPUs (AMD EPYC, Intel Xeon).", "r²SCAN+rVV10 force constants by finite differences in VASP, 3 runs (76 atoms): 10,517 to 15,933 s each on 32 vCPUs (AMD EPYC).", "search for the lowest product with the learned potential PET-MAD and D3(BJ) (76 atoms): 165 s on 16 vCPUs (Intel Xeon)."]}